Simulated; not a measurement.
{"material": "amorphous Ta₇₄Ge₁₇Ti₉ oxide", "nominal_atomic_percent": {"Ge": 5.04, "O": 70.33, "Ta": 21.96, "Ti": 2.67}, "how_its_cells_were_made": "The learned potential PET-MAD-S 1.6 cooled 6 melts of about 100 atoms (starting temperature 4100 to 4400 K) at 89 to 97 K/ps, with its pressure corrected to DFT's, to 45% of their starting temperature, and then to 300 K in a few ps. VASP, in r²SCAN+rVV10 without spin, then relaxed each glass's atoms and volume at 0 K. Springs kept the hot anions from pairing. So fast a quench leaves more disorder than a real glass has, and the composition may really crystallise or unmix.", "cell": "Number 4 of 6. One cell's values scatter about the glass's.", "atoms_in_the_cell": {"Ge": 5, "O": 71, "Ta": 22, "Ti": 3}, "structure": {"method": "A learned potential's quench, last relaxed in r²SCAN+rVV10 by our DFT code.", "cubic_cell_side_angstrom": 11.213, "positions_angstrom": {"Ge": [[7.12, 8.26, 0.48], [4.69, 4.16, 9.54], [2.46, 6.27, 10.62], [5.08, 8.33, 4.84], [7.86, 4.33, 8.86]], "O": [[0.36, 7.56, 6.97], [5.76, 7.47, 10.89], [8.42, 9.99, 3.05], [8.62, 5.36, 3.89], [6.35, 5.59, 5.91], [8.0, 4.05, 1.44], [1.1, 10.58, 7.41], [4.31, 11.1, 7.51], [1.97, 7.1, 9.2], [0.65, 3.42, 7.68], [3.95, 5.42, 10.48], [6.82, 9.94, 0.81], [3.65, 0.03, 10.54], [1.55, 10.54, 1.22], [9.52, 9.6, 0.52], [1.5, 1.39, 9.22], [8.97, 1.26, 2.04], [8.81, 3.3, 9.9], [8.16, 4.02, 7.17], [1.27, 3.76, 2.88], [3.63, 2.14, 3.7], [8.66, 0.66, 10.75], [4.2, 7.12, 5.69], [3.38, 9.92, 2.65], [10.73, 5.81, 8.63], [4.22, 2.77, 10.53], [1.41, 4.63, 5.11], [7.99, 10.34, 8.6], [8.03, 6.12, 8.83], [8.49, 0.92, 4.72], [11.02, 1.49, 5.68], [4.39, 3.88, 7.87], [11.14, 11.12, 10.71], [8.87, 7.07, 6.23], [8.12, 8.13, 10.19], [2.39, 1.36, 6.62], [0.1, 0.15, 3.21], [0.19, 8.77, 2.21], [10.22, 0.76, 8.23], [6.03, 11.13, 3.79], [4.13, 4.25, 5.27], [2.2, 7.86, 3.53], [2.42, 11.21, 4.49], [10.12, 3.21, 3.77], [0.0, 7.49, 10.96], [9.26, 5.89, 0.0], [6.41, 4.21, 9.82], [5.27, 6.27, 8.27], [2.47, 5.59, 7.16], [2.85, 8.89, 7.29], [10.44, 8.95, 9.03], [6.8, 11.15, 6.42], [6.7, 1.96, 0.61], [1.84, 2.09, 0.66], [4.56, 0.84, 1.65], [6.75, 8.65, 5.12], [10.44, 2.92, 0.68], [3.44, 5.25, 2.82], [9.23, 9.59, 5.57], [5.06, 7.78, 3.13], [7.74, 7.23, 1.75], [4.25, 9.84, 5.15], [0.65, 9.33, 4.9], [10.68, 5.27, 2.09], [5.87, 8.84, 8.34], [10.33, 4.91, 5.91], [1.35, 4.97, 11.06], [6.05, 0.7, 9.51], [1.66, 9.59, 10.05], [10.8, 6.84, 4.22], [2.75, 7.37, 0.74]], "Ta": [[4.39, 5.49, 6.69], [11.04, 4.87, 4.03], [0.71, 1.47, 7.41], [1.36, 8.73, 8.37], [9.57, 10.76, 9.42], [3.43, 7.08, 2.5], [8.18, 5.44, 5.81], [0.63, 5.17, 7.15], [8.52, 2.41, 0.39], [10.13, 1.35, 4.02], [9.75, 6.99, 9.8], [7.61, 10.37, 4.82], [2.88, 10.67, 6.4], [10.51, 8.17, 5.51], [1.85, 0.47, 10.78], [4.23, 0.25, 3.4], [8.78, 5.62, 1.89], [5.09, 1.24, 11.07], [0.19, 9.29, 0.41], [1.48, 9.9, 3.2], [0.84, 3.63, 1.05], [6.13, 10.69, 8.07]], "Ti": [[6.4, 7.31, 9.16], [2.99, 3.79, 4.0], [8.4, 10.75, 1.47]]}}, "density": {"method": "The volume that VASP's r²SCAN+rVV10 gave after the learned potential's quench.", "known_error": "It was 4% from the measured density (root mean square) in 45 oxide glasses and dense films.", "g_per_cm3": 6.62}, "thermal_conductivity": {"method": "Calculated by the harmonic theory of Allen and Feldman, in r²SCAN+rVV10 without spin, by our plane-wave PAW DFT code. That relaxed the cell's atoms again at its volume, to 0.003 eV/Å, and found its force constants by perturbation theory, at 500 eV and Γ. They were interpolated to 4×4×4 wavevectors, with the long-ranged forces of the Born charges. A mode's diffusivity sums its couplings to the others by the heat flux, and we gave that sum's delta function a Gaussian's standard deviation of 1.1 meV, which is four spacings of the lower half of the modes. The modes have Bose–Einstein statistics, and the structure is frozen at every temperature. Anharmonicity, the long free paths of sound waves, any electrons' heat and a film's interfaces are left out.", "known_error": "It usually reads low, and it failed its check on films. For about 55 bulk oxide glasses at room temperature, it gave a median 0.8 of the measured value, and 0.65 to 1.1 for eight in ten. About a quarter of those were measured as diffusivities, which we multiplied by our own heat capacities. For 19 oxide and nitride films the median was 0.8 too, but that range was 0.5 to 1.6, and it predicted the changes between one laboratory's films no better than assuming none. In–Zn and In–Ga–Zn oxides read 0.45 to 0.75, and no oxide of Hf or Zr could be checked. Other temperatures are nearly unchecked, and the cold values can be much lower still, as Si₃N₄'s was at 100 K.", "at_300_k_w_per_m_k": 0.679, "along_x_y_and_z_at_300_k_w_per_m_k": [0.693, 0.623, 0.72], "by_temperature_w_per_m_k": {"100 K": 0.379, "150 K": 0.498, "200 K": 0.578, "250 K": 0.636, "300 K": 0.679, "400 K": 0.735, "500 K": 0.768, "600 K": 0.789}}, "dielectric_response": {"method": "Perturbation theory in r²SCAN+rVV10 by our DFT code, on a shifted 2×2×2 mesh, with the ions' part from the harmonic modes at Γ. One soft mode can dominate that part in a cell.", "known_error": "These weren't themselves checked against measurements. In 356 oxide cells both constants were a median 2% above those of a method in VASP, whose static constant erred by about 25% against measured oxides. That one was 1.6 to 1.8 times too high for five of nine films with much La or Zr, and only 0.4 to 0.6 of the four highest measured constants, those of Nb₂O₅, SrTa₂O₆, LaLuO₃ and a bismuth borate.", "electronic_dielectric_constant": 4.15, "static_dielectric_constant": 20.0, "mean_born_charges_e": {"Ge": 3.87, "O": -2.44, "Ta": 6.34, "Ti": 4.78}}, "run_times": ["r²SCAN+rVV10 relaxation, perturbation theory with a field and Allen–Feldman sums in our DFT code (101 atoms): 637 s on 16 vCPUs (AMD EPYC)."]}